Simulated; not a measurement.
{"formula": "Cs2FeVS4", "space_group": "Fddd", "property": "refractive index and optical absorption", "method": {"name": "r²SCAN+rVV10 by independent particles, moved to HSE06's gap, without excitons, local fields, phonons or spin–orbit coupling", "program": "dft", "known_error": "We have no test on magnets, and in our tests on 54 other crystals with direct gaps over 1.2 eV, it missed the refractive index measured below the gap by 3% on average."}, "notes": ["HSE06 can open a false gap in a magnetic chalcogenide, pnictide or intermetallic compound of V, Cr, Fe, Co or Ni that is really a metal, or make a real gap far too wide: in one of our tests three times the measured one.", "The onsets share the error of HSE06's gap. In our tests on 44 magnetic insulators of 3d metals, HSE06 missed the measured gap, mostly an edge of absorption, by 0.7 eV on average, and was usually too wide.", "The remaining notes are on the crystal's structure and ground state.", "r²SCAN's large moments can open a gap in a chalcogenide or pnictide of Fe, Co or Ni that is really a metal, as FeSe is, though a real gap may also be over twice as wide.", "r²SCAN+rVV10 can choose the wrong magnetic order, or give one to a crystal that really has none."], "caution": "Some of these results are doubtful; see the notes after them.", "structure": {"origin_choice": 2, "cell": {"a": 5.495, "b": 13.806, "c": 24.475}, "sites": [["Cs", "16g", 0.125, 0.125, 0.4488], ["Fe", "8a", 0.125, 0.125, 0.125], ["V", "8b", 0.125, 0.125, 0.625], ["S", "32h", 0.1156, 0.2842, 0.9255]], "relaxed_in": "r²SCAN+rVV10", "starting_structure": "a guess, made by putting other elements into another crystal's structure, and relaxing or resizing it with learned potentials"}, "values": {"refractive_index_at_long_wavelengths": 2.18, "electronic_permittivity": 4.77, "refractive_index_at_589_nm": 2.37, "refractive_index_at_589_nm_by_polarisation": {"along a": 2.78, "along b": 2.15, "along c": 2.11}, "birefringence_at_long_wavelengths": 0.434, "birefringence_at_589_nm": 0.675, "abbe_number": null, "onset_of_direct_absorption_at_1_per_μm_eV": 2.94, "onset_above_band_gap_eV": 0.98, "onset_of_direct_absorption_at_10_per_μm_eV": 3.12, "direct_absorption_at_589_nm_per_μm": 0, "efficiency_of_an_ideal_solar_cell_0.5_μm_thick_by_direct_absorption_percent": 5.6}, "ground_state": {"method": "r²SCAN+rVV10", "program": "dft", "energy_above_hull_meV_per_atom": 0, "magnetic_order": "antiferromagnetic", "kind_of_order_is_decided_in_this_method": false}, "notes_on_the_results": {"notes": ["Every transition is moved up by 1.18 eV, which makes the least direct gap 2.13 eV, as in HSE06. The band gap in HSE06 is 1.96 eV, and without phonons nothing is absorbed between the two.", "The transition across r²SCAN+rVV10's least direct gap is forbidden or nearly so: its Kane energy 2|p|²/m is under 0.01 eV. The first transition at that point whose mean Kane energy is 1 eV or more lies 1.03 eV higher.", "Direct absorption that is under 1 per μm, but can still matter in a thick piece, begins at the least direct gap of 2.13 eV.", "Some polarisation reaches 1 per μm at 2.13 eV, but from 2.17 to 2.57 eV none does, and only at 3.03 eV do they all. By axis, it is first reached at 2.13 eV along a, 3.00 eV along b and 2.94 eV along c. In between, the strongest absorption falls back to 0.01 per μm, at 2.32 eV.", "Up to 9 eV, the mean ε₂, smoothed by 0.1 eV, has peaks of 7.4 at 3.3 eV, 5.0 at 4.1 eV, 4.4 at 5.1 eV and 4.3 at 6.5 eV.", "The mean index rises by 0.1931 from 656 to 486 nm, for an Abbe number of 7.1, which doesn't count, since the crystal absorbs at or near those wavelengths.", "Sunlight (AM1.5G) offers 15.5 mA/cm² above the band gap of 1.96 eV, of which a film 500 nm thick on a mirror, with no reflection at its front, absorbs 3.8 by direct transitions. With only the radiative loss of a perfect absorber with that gap, a film's efficiency would be 5.6%. That is as uncertain as the absorption near the edge.", "The shift exceeds the gap that it corrects, so the strength of the absorption near the edge is uncertain. Where that absorption is strong, the index is uncertain too, even at long wavelengths. In a magnet one shift for all transitions is crude, and those within an ion's own shell, which colour many such crystals, are missing.", "The order of its spins splits polarisations that the given structure makes alike, so the spread of the onsets is unsure, and the birefringence may owe something to that order.", "A weaker band lies below the main absorption, and the onset at 1 per μm may be either's.", "The remaining notes are on the crystal's structure and ground state.", "The magnetic order is undecided, since the lowest states are too close to rank with confidence."]}, "run_times": {"this_property": ["HSE06 single point with band energies (32 atoms, 6 k-points, bands at 7 k-points, spin-polarised): 84 s on 32 vCPUs (Intel Xeon).", "r²SCAN+rVV10 single point with independent-particle optics (32 atoms, 40 k-points, 20-point k-mesh for the optics, 345 bands, k·p interpolation between the k-points, spin-polarised): 4.9 min on 16 vCPUs (Intel Xeon).", "r²SCAN+rVV10 single point with independent-particle optics (32 atoms, 40 k-points, 1 k-point for the optics, 90 empty bands, spin-polarised): 3.1 min on 16 vCPUs (Intel Xeon).", "Together these used 2.9 vCPU-hours."]}}